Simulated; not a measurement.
{"formula": "Li4MgRh3O8", "space_group": "R-3m", "property": "Bader charges", "method": {"name": "r²SCAN, with Bader's analysis of the density", "program": "our DFT code", "known_error": "In our tests on over 100 crystals, our DFT code's and VASP's mean charges of an element differed by 0.01 e in the median, and by about 0.3 e at most, in perchlorates, where our DFT code's match a calculation with all the electrons."}, "notes": ["Sites are numbered by element in the order of the structure's list, and are given only where an element's atoms differ by 0.05 e or more.", "A Bader charge is not an oxidation state: in a salt it's usually smaller, and in an alloy it also counts how the atoms share the space.", "Our own script averages the atoms' charges, and gives any maximum of the density on a bond between two like atoms of a non-metal or metalloid to those atoms.", "Electrons between the atoms, as in an electride, count as an atom's unless the density has a maximum there.", "The remaining notes are on the crystal's structure and ground state.", "Without a U, r²SCAN can turn an insulating oxide or halide with moments into a metal.", "r²SCAN can give a metal moments that are too large, or that the real one lacks, and can choose the wrong order."], "caution": "The crystal's structure or ground state is in some doubt; see the notes after the results.", "structure": {"cell": {"a": 5.991, "c": 14.259}, "sites": [["Li", "3a", 0, 0, 0], ["Li", "9e", 0.5, 0, 0], ["Mg", "3b", 0, 0, 0.5], ["Rh", "9d", 0.5, 0, 0.5], ["O", "6c", 0, 0, 0.2437], ["O", "18h", 0.1639, 0.8361, 0.0896]], "relaxed_in": "r²SCAN", "starting_structure": "a calculated one from the Alexandria database"}, "values": {"mean_charges_e": {"Li": 0.91, "Mg": 1.75, "Rh": 1.38, "O": -1.19}, "charges_of_unlike_sites_e": {"O1": -1.09, "O2": -1.22}, "mean_basin_volumes_Å3": {"Li": 3.0, "Mg": 4.4, "Rh": 11.3, "O": 12.2}}, "ground_state": {"method": "r²SCAN", "program": "our DFT code", "energy_above_hull_meV_per_atom": 0, "magnetic_order": "antiferromagnetic", "kind_of_order_is_decided_in_this_method": false}, "notes_on_the_results": {"notes": ["The remaining notes are on the crystal's structure and ground state.", "The magnetic order is undecided, since the lowest states are too close to rank with confidence.", "The ground state's Fermi level lies about 0.2 eV below a gap of about 1.7 eV, with 2 holes between them for every 32 atoms."]}, "run_times": {"this_property": ["Our DFT code, r²SCAN single point with Bader charges (32 atoms, 864 k-points, spin-polarised): 46 s on 16 vCPUs (AMD EPYC)."]}}